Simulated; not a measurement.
{"formula": "BeGeN2", "space_group": "Pna2_1", "property": "point defect", "of": {"defect": "Be on Ge's site"}, "method": {"name": "HSE06 supercell at one k-point, with the atoms held where r²SCAN left them after a search in PBEsol, and corrected for its size", "program": "VASP 6.6.1, with our DFT code for the band gap and the permittivities, and pydefect 0.10.1 for the correction", "known_error": "This sort of defect wasn't checked systematically, but donors' levels deeper than 0.1 eV were 0.3 eV from measured ones on average, and anion vacancies' 0.5 eV; it binds localised holes less deeply than our study in r²SCAN, by up to 2 eV in the widest gaps."}, "notes": ["Charges from 0 to −2 were calculated, in a supercell of 128 atoms whose images lie 11.3 Å apart. There, at one mean-value k-point, away from Γ, VASP relaxed eight defect structures with PBEsol, and then, with r²SCAN, the best at each charge that the defect held. A relaxation stops, often at its first step in the second functional, once it is predicted to gain under 4 meV more in the first or 8 meV in the second, and that gain is counted. One that runs out of steps may have up to 50 meV left. The size correction (after Kumagai and Oba) uses a static permittivity of 8.6 to 9.8 by axis.", "This Be has no valence electron left to give once the defect's charge is −2, so at 0 the further holes are on the host's atoms, some of which may have formed a new bond. Only the nearest neighbours are listed, so longer bonds may be left out.", "The remaining notes are on the crystal's structure and ground state.", "The gap in r²SCAN is typically 20 to 30% too narrow, by our tests."], "caution": "Some of these results are doubtful; see the notes after them.", "values": {"host_band_gap_eV": 5.03, "stable_charges": [0, -1, -2], "further_charges_may_be_stable": true, "transition_levels": [{"charges": "0/-1", "above_valence_band_eV": null, "below_conduction_band_eV": null}, {"charges": "-1/-2", "above_valence_band_eV": 1.35, "below_conduction_band_eV": 3.67}]}, "structure": {"cell": {"a": 5.144, "b": 5.906, "c": 4.838}, "sites": [["Be", "4a", 0.0803, 0.1251, 0], ["Ge", "4a", 0.09, 0.6246, -0.0002], ["N", "4a", 0.0739, 0.1171, 0.366], ["N", "4a", 0.0892, 0.6326, 0.3856]], "relaxed_in": "r²SCAN", "starting_structure": "a calculated one from the Materials Project"}, "ground_state": {"method": "r²SCAN", "program": "our DFT code", "energy_above_hull_meV_per_atom": 0, "magnetic_order": "none"}, "notes_on_the_results": {"notes": ["VASP then ran HSE06 on four of the defect's structures and on the perfect cell, with the atoms held. Those are the states that were stable in r²SCAN or might become so, and the hybrid hasn't tested any other charge. The valence-band top is the perfect cell's highest level, moved by r²SCAN's step from its k-point to the true top, and the gap of 5.0 eV is HSE06's by our DFT code.", "A carrier that is widely spread in r²SCAN isn't shown to be localised in the hybrid. In so small a cell its exchange with itself and the size correction then make its level too deep, so that isn't settled. In our tests such acceptors came out 0.15 to 0.35 eV deeper than measured.", "As the Fermi level rises through the gap, the defect's charge goes from 0 to −1, then −2. (0/−1) isn't settled, and came out 0.13 eV above the valence-band top and 4.90 eV below the conduction-band bottom. (−1/−2) lies 1.35 eV above the valence-band top and 3.67 eV below the conduction-band bottom. No positive state was found to be stable in the gap.", "Counting from the valence-band top, the study from r²SCAN's energies, in the same gap, has (0/−1) not settled; (−1/−2) at 1.57 eV. That study's energy at a charge of −1 isn't plain r²SCAN's, whose self-interaction tends to spread a carrier. The trapped hole's energy is taken from its orbital, as calculated in the same structure without that carrier.", "At a charge of −2, it has 4 N at 1.76 to 1.81 Å, where Ge had 4 N at 1.86 Å. At a charge of −1, with one unpaired electron and 65% of the atoms' spin on one N, it has 3 N at 1.68 to 1.71 Å, where Ge had 4 N at 1.86 Å (of which 1 N is now 2.34 Å away), and lies 0.3 Å off the site. At a charge of 0, it has 3 N at 1.62 to 1.66 Å, where Ge had 4 N at 1.86 Å (of which 1 N is now 2.09 Å away), and lies 0.4 Å off the site, and one N atom has moved 1.0 Å off its site.", "With self-interaction taken out, the study in r²SCAN traps a hole 1.57 eV from the valence-band top, at a charge of −1. Methods can differ by half an eV or more on such a carrier, even on one structure.", "No run was made at a positive charge, since the search stops where PBEsol shows no level of the defect's own for more holes, so such a state isn't ruled out.", "HSE06 often makes so wide a gap too narrow, by a few tenths of an eV or, in the widest, by over 2 eV, so levels may lie further from one edge or both than is given, and one just inside the true gap may be missed."]}, "run_times": {"this_property": ["Our DFT code, r²SCAN single point (16 atoms, 72 k-points): 6 s on 4 vCPUs (AMD EPYC).", "Our DFT code, HSE06 single point (16 atoms, 36 k-points): 20 s on 16 vCPUs (AMD EPYC).", "Our DFT code, r²SCAN single point with band energies (16 atoms, 128 k-points, bands at 4 k-points): 9 s on 4 vCPUs (AMD EPYC).", "Our DFT code, r²SCAN DFPT Γ-point phonons, permittivity and Born charges with their ground state (16 atoms, 72 k-points, further k-points of its own for the field's response): 29 s on 16 vCPUs (AMD EPYC).", "pydefect, finite-size charge corrections, 17 runs: 2 to 8 s each on 4 vCPUs (AMD EPYC), summing to 61 s.", "Its runs, timed or not, include those on the perfect crystal, and the semilocal search for the defect's structures."]}}